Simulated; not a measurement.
{"material": "monolayer MoS₂ on Ir(111)", "family": "contacts to monolayer semiconductors", "design": {"channel": "MoS2", "contact": "Ir", "face": null}, "system": "monolayer MoS₂ on Ir(111)", "channel": "MoS₂", "contact": "Ir", "contact_structure": "fcc", "contact_face": "(111)", "method": "One unstrained sheet on a slab of the contact, relaxed in r²SCAN+rVV10 by our DFT code, with 0.1 eV of Gaussian smearing, from a structure that the learned potential PET-MAD had chosen and relaxed. The free sheet's HSE06 band edges, with spin–orbit shifts from r²SCAN in VASP, are placed by the electrostatic potential at the sheet's innermost atoms. The values are the cells' weighted mean.", "check_against_measurements": {"summary": "Against published spectra of 18 monolayers on clean conductors (such as those of Bruix et al.), hole barriers were 0.20 eV off (root mean square, and 0.64 at worst), and the change from one channel to another 0.13 eV off, while three monolayer transistors' electron barriers (Xing et al. and Liu et al.) were 0.16 to 0.63 eV under the calculated ones. The change from one contact to another is much less sure: in those spectra it was 0.23 eV off, no better than predicting no change (0.20), and in devices, mostly of thicker flakes that were calculated as one sheet, it was 0.34 eV off against 0.42, a gain that rests on one laboratory's series, with only 5 of 14 large calculated changes measured at half their size or more. One more measured contact gave no result, as its relaxation didn't settle. A later comparison, with one spectrum each of MoSSe, WSSe, PtTe₂, phosphorene, arsenene and PbI₂ (such as that of Sakano et al.), was worse: their hole barriers were 0.38 eV off (0.73 for phosphorene), and a change of channel 0.41 eV, against 0.73 for predicting none. Beyond those, only the dichalcogenides of Mo and W, PtSe₂, InSe and GaSe were compared. The other properties, the metallic compounds and most of the other contacts weren't.", "properties": {"electron barrier": {"bar": "missed, with an error of 0.23 eV in a change of contact in spectra, against 0.20 for predicting no change, though it met the bar in devices and, over all the spectra, for a change of channel", "least_change_taken_as_resolved": "0.45 eV"}, "hole barrier": {"bar": "missed, with an error of 0.23 eV in a change of contact in spectra, against 0.20 for predicting no change, though it met the bar in devices and, over all the spectra, for a change of channel", "least_change_taken_as_resolved": "0.45 eV"}}, "failed": {"a barrier's change between two contacts, against spectra": "an error in a change of 0.23 eV, against a bar of 0.40 and 0.20 for predicting no change, though it beat that against devices"}}, "limits": "This is an ideal, clean and static contact to an undoped sheet, unlike a metal that is evaporated straight onto one. The free sheet's edges are moved rigidly, which leaves out the contact's screening of the gap and the mixing of their states. Barriers read from transistors can be far lower. Only pure Fe, Co and Ni have spin, and no charge density wave is looked for, though a contact's free top layer can relax into one. The sheet can shift one thin slab's work function by up to about 0.3 eV.", "caution": "Some of these results are doubtful; see the notes after them.", "definitions": "The electron barrier is the sheet's conduction edge less the Fermi level, and the hole barrier the Fermi level less its valence edge. The spacing is between the two facing planes of atoms. The work of separation parts the two without letting either relax.", "free_sheet": {"structure": "2H", "lattice_A": [3.172, 3.172], "ionisation_energy_eV": 6.305, "electron_affinity_eV": 4.228}, "values": {"electron_barrier_eV": 0.741, "hole_barrier_eV": 1.337, "work_function_of_slab_underside_eV": 5.596, "vacuum_level_change_on_adding_sheet_eV": -0.675, "rigid_work_of_separation_J_per_m2": 1.486, "spacing_between_outer_planes_A": 2.28}, "cells": [{"contact_thickness": "4 planes", "contact_strains": [0.0136, 0.0136], "area_A2": 26.15, "weight": 0.5, "values": {"electron_barrier_eV": 0.765, "hole_barrier_eV": 1.313, "work_function_of_slab_underside_eV": 5.569, "vacuum_level_change_on_adding_sheet_eV": -0.621, "rigid_work_of_separation_J_per_m2": 1.455, "spacing_between_outer_planes_A": 2.281}, "largest_force_eV_per_A": 0.008, "structure_from_learned_potential": {"cell_A": [[0.0, 5.495, 0.0], [-4.758, -2.747, 0.0], [0.0, 0.0, 25.974]], "symbols": ["Mo", "S", "S", "Mo", "S", "S", "Mo", "S", "S", "Ir", "Ir", "Ir", "Ir", "Ir", "Ir", "Ir", "Ir", "Ir", "Ir", "Ir", "Ir", "Ir", "Ir", "Ir", "Ir"], "positions_A": [[-7.935, 0.002, 17.431], [-7.961, 1.849, 18.974], [-7.85, 1.782, 15.843], [-4.764, 0.0, 17.372], [-4.765, 1.804, 18.972], [-4.762, 1.934, 15.843], [-6.352, 2.75, 17.428], [-6.324, 4.595, 18.974], [-6.436, 4.531, 15.842], [-0.001, 2.749, 13.442], [-2.319, 1.417, 13.564], [0.002, -0.072, 13.565], [-2.447, -1.338, 13.566], [-3.965, 1.374, 11.331], [-1.586, 2.747, 11.331], [-3.965, -1.374, 11.331], [-1.586, 0.0, 11.331], [-3.172, 2.747, 9.155], [-0.793, 4.121, 9.155], [-3.172, 0.0, 9.155], [-0.793, 1.374, 9.155], [-2.379, -1.374, 7.0], [0.0, 0.0, 7.0], [-2.379, 1.374, 7.0], [0.0, 2.747, 7.0]]}, "structure_after_dft": {"cell_A": [[0.0, 5.495, 0.0], [-4.758, -2.747, 0.0], [0.0, 0.0, 25.974]], "symbols": ["Mo", "S", "S", "Mo", "S", "S", "Mo", "S", "S", "Ir", "Ir", "Ir", "Ir", "Ir", "Ir", "Ir", "Ir", "Ir", "Ir", "Ir", "Ir", "Ir", "Ir", "Ir", "Ir"], "positions_A": [[-7.931, 0.001, 17.423], [-7.958, 1.852, 18.941], [-7.835, 1.772, 15.809], [-4.759, 0.001, 17.326], [-4.762, 1.8, 18.941], [-4.755, 1.945, 15.81], [-6.345, 2.748, 17.412], [-6.315, 4.593, 18.941], [-6.445, 4.526, 15.809], [0.0, 2.748, 13.452], [-2.313, 1.414, 13.553], [0.002, -0.077, 13.553], [-2.446, -1.336, 13.553], [-3.965, 1.374, 11.34], [-1.586, 2.747, 11.34], [-3.965, -1.374, 11.34], [-1.586, 0.0, 11.34], [-3.172, 2.747, 9.173], [-0.793, 4.121, 9.173], [-3.172, 0.0, 9.173], [-0.793, 1.374, 9.173], [-2.379, -1.374, 7.017], [0.0, 0.0, 7.017], [-2.379, 1.374, 7.017], [0.0, 2.747, 7.017]]}}, {"contact_thickness": "5 planes", "contact_strains": [0.0136, 0.0136], "area_A2": 26.15, "weight": 0.5, "values": {"electron_barrier_eV": 0.716, "hole_barrier_eV": 1.362, "work_function_of_slab_underside_eV": 5.623, "vacuum_level_change_on_adding_sheet_eV": -0.729, "rigid_work_of_separation_J_per_m2": 1.518, "spacing_between_outer_planes_A": 2.278}, "largest_force_eV_per_A": 0.009, "structure_from_learned_potential": {"cell_A": [[0.0, 5.495, 0.0], [-4.758, -2.747, 0.0], [0.0, 0.0, 28.188]], "symbols": ["Mo", "S", "S", "Mo", "S", "S", "Mo", "S", "S", "Ir", "Ir", "Ir", "Ir", "Ir", "Ir", "Ir", "Ir", "Ir", "Ir", "Ir", "Ir", "Ir", "Ir", "Ir", "Ir", "Ir", "Ir", "Ir", "Ir"], "positions_A": [[-7.934, 0.001, 19.645], [-7.961, 1.848, 21.188], [-7.847, 1.781, 18.056], [-4.763, -0.0, 19.585], [-4.764, 1.803, 21.186], [-4.761, 1.934, 18.057], [-6.351, 2.749, 19.642], [-6.323, 4.594, 21.188], [-6.436, 4.53, 18.055], [0.0, 2.748, 15.66], [-2.319, 1.415, 15.778], [0.004, -0.072, 15.779], [-2.445, -1.34, 15.78], [-3.965, 1.374, 13.563], [-1.586, 2.747, 13.563], [-3.965, -1.374, 13.563], [-1.586, 0.0, 13.563], [-3.172, 2.747, 11.351], [-0.793, 4.121, 11.351], [-3.172, 0.0, 11.351], [-0.793, 1.374, 11.351], [-2.379, -1.374, 9.146], [0.0, 0.0, 9.146], [-2.379, 1.374, 9.146], [0.0, 2.747, 9.146], [-1.586, 0.0, 7.0], [-3.965, -1.374, 7.0], [-1.586, 2.747, 7.0], [-3.965, 1.374, 7.0]]}, "structure_after_dft": {"cell_A": [[0.0, 5.495, 0.0], [-4.758, -2.747, 0.0], [0.0, 0.0, 28.188]], "symbols": ["Mo", "S", "S", "Mo", "S", "S", "Mo", "S", "S", "Ir", "Ir", "Ir", "Ir", "Ir", "Ir", "Ir", "Ir", "Ir", "Ir", "Ir", "Ir", "Ir", "Ir", "Ir", "Ir", "Ir", "Ir", "Ir", "Ir"], "positions_A": [[-7.931, 0.001, 19.63], [-7.959, 1.851, 21.148], [-7.832, 1.773, 18.016], [-4.759, 0.001, 19.533], [-4.762, 1.799, 21.148], [-4.757, 1.948, 18.016], [-6.345, 2.748, 19.621], [-6.316, 4.594, 21.148], [-6.447, 4.523, 18.016], [0.0, 2.747, 15.661], [-2.314, 1.414, 15.764], [0.002, -0.077, 15.763], [-2.447, -1.337, 15.763], [-3.965, 1.374, 13.557], [-1.586, 2.747, 13.557], [-3.965, -1.374, 13.557], [-1.586, 0.0, 13.557], [-3.172, 2.747, 11.367], [-0.793, 4.121, 11.367], [-3.172, 0.0, 11.367], [-0.793, 1.374, 11.367], [-2.379, -1.374, 9.171], [0.0, 0.0, 9.171], [-2.379, 1.374, 9.171], [0.0, 2.747, 9.171], [-1.586, 0.0, 7.026], [-3.965, -1.374, 7.026], [-1.586, 2.747, 7.026], [-3.965, 1.374, 7.026]]}}], "notes_on_the_results": {"notes": ["the sheet is chemically bound, by over 1 J/m², so mixed states may lie in its gap, and the barriers only say where the free sheet's edges would lie"]}, "run_times": ["starting structure from the learned potential PET-MAD, 2 runs (25 to 29 atoms): 24 to 30 s each on 16 vCPUs (AMD EPYC).", "r²SCAN+rVV10 relaxation in our DFT code, 2 runs (25 to 29 atoms): 71 to 99 s each on 16 vCPUs (AMD EPYC).", "r²SCAN+rVV10 single point in our DFT code, 2 runs (25 to 29 atoms): 59 to 66 s each on 16 vCPUs (AMD EPYC).", "r²SCAN+rVV10 single points on the whole and its two parts in our DFT code, 2 runs (25 to 29 atoms): 33 to 72 s each on 16 vCPUs (AMD EPYC, Intel Xeon)."]}